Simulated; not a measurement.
{"formula": "ZrCoIr2", "space_group": "P4/mmm", "property": "magnetic moments under pressure", "method": {"name": "r²SCAN, from cells of slightly less and more volume with the shape and atoms relaxed, at 0 K", "program": "our DFT code", "known_error": "In our tests of r²SCAN on three strongly magnetic metals, the net moment's fall with pressure was within 12% of the measured one in two of them, but three times too small in YFe₂, and in 29 crystals whose d ln m/d ln V was 1 or more, another meta-GGA found no magnetic order in half, and typically differed by a factor of two in the rest."}, "notes": ["The values leave out spin–orbit coupling.", "The remaining notes are on the crystal's structure and ground state.", "r²SCAN puts the magnetic metals Cr, Fe and Co too low in energy beside many of their compounds, so one that has been made can seem unstable, most of all where that element is among its competing phases.", "r²SCAN can give a metal moments that are too large, or that the real one lacks, and can choose the wrong order."], "values": {"log_moment_slope_with_log_volume": 1.89, "hydrostatic_bulk_modulus_GPa": 222}, "structure": {"cell": {"a": 3.978, "c": 3.774}, "sites": [["Zr", "1a", 0, 0, 0], ["Co", "1c", 0.5, 0.5, 0], ["Ir", "2e", 0, 0.5, 0.5]], "relaxed_in": "r²SCAN", "starting_structure": "a calculated one from the Alexandria database"}, "ground_state": {"method": "r²SCAN", "program": "our DFT code", "energy_above_hull_meV_per_atom": 68, "magnetic_order": "antiferromagnetic"}, "repeats": [{"of": "a calculation under pressure", "report": ["This is VASP's calculation of the response to pressure, in r²SCAN, after the crystal was relaxed again.", "Under pressure: with 2% less and more volume (steps of 0.02 in ln V), and the shape and atoms relaxed, in the same magnetic order, the pressure changes by +4.66 and −4.24 GPa, which is a bulk modulus of 223 GPa.", "The integral of the spin density's size, which is 0.53 μB per atom, changes by −3.93% when squeezed and by +3.59% when stretched, so d ln m/d ln V is 1.88.", "To allow for noise, this repeat takes a kink 1.5 times as large as a first run would. It may leave a strained cell's shape less fully relaxed."], "run_times": {"this_calculation": ["The learned potential PET-OMat, finite-difference Hessian to precondition DFT's relaxation, 4 runs (8 atoms): 1 to 9 s each on 4 vCPUs (AMD EPYC), summing to 12 s."]}}], "notes_on_the_results": {"notes": ["With 2% less and more volume (steps of 0.02 in ln V), and the shape and atoms relaxed, in the same magnetic order, the pressure changes by +4.65 and −4.24 GPa, which is a bulk modulus of 222 GPa. Each 1% of volume changes a by 0.43% and c by 0.15%.", "The integral of the spin density's size, which is 0.53 μB per atom, changes by −3.94% when squeezed and by +3.61% when stretched, so d ln m/d ln V is 1.89."]}, "run_times": {"this_property": ["Our DFT code, r²SCAN relaxation in a fixed cell, 5 runs (8 atoms, 784 k-points, spin-polarised, 1 step): 8 to 23 s each on 16 vCPUs, summing to 83 s."]}}